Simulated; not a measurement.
{"formula": "LiTlS", "space_group": "P4/nmm", "property": "point defect", "of": {"defect": "interstitial Tl"}, "method": {"name": "HSE06 supercell at one k-point, with the atoms held where r²SCAN+rVV10 left them after a search in PBEsol, and corrected for its size", "program": "VASP 6.6.1, with our DFT code for the band gap and the permittivities, and pydefect 0.10.1 for the correction"}, "notes": ["Charges from +1 to −1 were calculated, in a supercell of 48 atoms whose images lie 11.1 Å apart. There, at one mean-value k-point, away from Γ, VASP relaxed eight defect structures with PBEsol, and then, with r²SCAN+rVV10, the best at each charge that the defect held. A relaxation stops, often at its first step in the second functional, once it is predicted to gain under 4 meV more in the first or 8 meV in the second, and that gain is counted. One that runs out of steps may have up to 50 meV left. The size correction (after Kumagai and Oba) uses a static permittivity of 12 to 83 by axis.", "Only its likeliest places were calculated, so a lower one may have been missed. Only the nearest neighbours are listed, so longer bonds may be left out.", "The remaining notes are on the crystal's structure and ground state.", "The gap in r²SCAN+rVV10 is typically 20 to 30% too narrow, by our tests.", "With spin–orbit coupling a gap in r²SCAN+rVV10 is usually too narrow, so it needn't be nearer the real one than the gap without."], "structure": {"origin_choice": 2, "cell": {"a": 3.919, "c": 8.35}, "sites": [["Li", "2a", 0.75, 0.25, 0], ["Tl", "2c", 0.25, 0.25, 0.3427], ["S", "2c", 0.25, 0.25, 0.8288]], "relaxed_in": "r²SCAN+rVV10", "starting_structure": "a calculated one, made by putting other elements into a structure from the Materials Project or the Crystallography Open Database and relaxing it with the learned potential PET-OMat"}, "values": {"host_band_gap_eV": 1.51, "stable_charges": [1, -1], "further_charges_may_be_stable": true, "transition_levels": [{"charges": "+1/-1", "above_valence_band_eV": 1.31, "below_conduction_band_eV": 0.2}]}, "ground_state": {"method": "r²SCAN+rVV10", "program": "our DFT code", "energy_above_hull_meV_per_atom": 34, "magnetic_order": "none"}, "notes_on_the_results": {"notes": ["VASP then ran HSE06 on three of the defect's structures and on the perfect cell, with the atoms held. Those are the states that were stable in r²SCAN or might become so, and the hybrid hasn't tested any other charge. The valence-band top is the perfect cell's highest level, moved by r²SCAN's step from its k-point to the true top, and the gap of 1.5 eV is HSE06's by our DFT code. These values leave out spin–orbit coupling, which narrows the ground state's gap by 0.15 eV.", "As the Fermi level rises through the gap, the defect's charge goes from +1 to −1. (+1/−1) lies 1.31 eV above the valence-band top and 0.20 eV below the conduction-band bottom. It takes more than one electron at once, but there the charge 0 lies 0.02 eV higher, so near that a negative U isn't shown.", "Counting from the valence-band top, the study from r²SCAN+rVV10's energies, in the same gap, has (+1/−1) at 1.28 eV.", "At a charge of +1, it has 2 S at 2.79 Å, 4 Tl at 2.94 to 3.15 Å and 1 Li at 3.32 Å, and one Tl atom has moved 1.3 Å away from it. At a charge of −1, it has 2 S at 2.77 Å, 4 Tl at 3.08 to 3.16 Å and 1 Li at 3.20 Å, and 2 Tl atoms have moved 1.2 Å away from it."], "on_the_method": {"known_error": "This sort of defect wasn't checked systematically, but donors' levels deeper than 0.1 eV were 0.3 eV from measured ones on average, and anion vacancies' 0.5 eV."}}, "run_times": {"this_property": ["Our DFT code, r²SCAN single point, 2 runs (6 atoms): 5 s (64 k-points) and 7 s (294 k-points) on 4 vCPUs (Intel Xeon).", "Our DFT code, r²SCAN single point with band energies, 4 runs (6 atoms): from 5 s (64 k-points, bands at 20 k-points) to 8 s (64 k-points, bands at 64 k-points) on 4 vCPUs (Intel Xeon), summing to 24 s.", "Our DFT code, HSE06 single point with band energies (6 atoms, 128 k-points, bands at 4 k-points): 35 s on 16 vCPUs (Intel Xeon).", "Our DFT code, r²SCAN DFPT Γ-point phonons, permittivity and Born charges with their ground state (6 atoms, 128 k-points, further k-points of its own for the field's response): 31 s on 16 vCPUs (Intel Xeon).", "Our DFT code, r²SCAN DFPT Γ-point phonons with their ground state (6 atoms, 432 k-points): 33 s on 16 vCPUs (Intel Xeon).", "pydefect, finite-size charge corrections, 9 runs: 2 to 3 s each on 4 vCPUs (AMD EPYC), summing to 22 s.", "Its runs, timed or not, include those on the perfect crystal, and the semilocal search for the defect's structures."]}}